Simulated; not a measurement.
{"formula": "Nb5Ge3", "space_group": "I4/mcm", "property": "optical response and colour of a metal", "method": {"name": "r²SCAN", "program": "dft", "known_error": "In our tests on 21 metals, its reflectance near 633 nm missed the measured one by 4 percentage points in the median, but by 19 to 28 in copper, TiN and AuAl₂, and in an earlier test by 38 in VN."}, "notes": ["The spectrum is that of independent particles, without local fields or spin–orbit coupling. The free electrons' damping isn't calculated, but taken as 0.1 eV. The transitions between bands are smeared by 0.1 eV, and their lifetimes, which would smooth peaks and dips, are left out.", "A reflectance is a flat surface's at normal incidence, and the colour is that of its mirror reflection in daylight. They and ε are means over polarisations. The film is free-standing and has that mean ε, and the sunlight is AM1.5G. The sphere is far smaller than the wavelength, and a value for a range is a mean over photon energy.", "The lowest plasmon is taken as the first energy at which ε₁ rises through zero with an ε₂ under 2, or under 5 if that zero is sharp. The strongest peak of energy loss can lie far higher. Over 8 eV ε₁ often grazes zero, so the plasmon can be many eV wide, and another zero could have counted. Its energy hasn't been tested against measurement."], "caution": "The crystal's structure or ground state is in some doubt; see the notes after the results.", "values": {"unscreened_plasma_energy_of_free_electrons_eV": 2.86, "polarisation_of_plasmon_and_onset": "none, as they are those of the mean ε", "lowest_plasmon_eV": 20.6, "interband_onset_eV": null, "reflectance_percent": {"450 nm": 50, "550 nm": 52, "633 nm": 56, "650 nm": 56}, "permittivity_at_633_nm": {"ε1": 2.5, "ε2": 25}, "interband_ε2": {"0.5 eV": 74, "0.75 eV": 50, "1 eV": 40, "1.25 eV": 31, "1.5 eV": 29, "2 eV": 24, "3 eV": 17, "5 eV": 12}, "colour_CIELAB": {"L*": 78, "a*": 1, "b*": 3, "C*": 3}, "sunlight_absorbed_by_an_opaque_piece_percent": 43, "daylight_through_a_10_nm_film_percent": 20, "width_of_hyperbolic_range_eV": 0.0, "absorption_of_a_small_sphere_in_water_um2_per_um3": {"400 to 700 nm": 12, "700 to 1350 nm": 4.3}, "mean_interband_ε2_from_800_to_2500_nm": 42}, "structure": {"cell": {"a": 10.188, "c": 5.138}, "sites": [["Nb", "4b", 0, 0.5, 0.25], ["Nb", "16k", 0.0758, 0.2222, 0], ["Ge", "4a", 0, 0, 0.25], ["Ge", "8h", 0.1654, 0.6654, 0]], "relaxed_in": "r²SCAN", "starting_structure": "a calculated one from the Materials Project"}, "ground_state": {"method": "r²SCAN", "program": "dft", "energy_above_hull_meV_per_atom": 13, "magnetic_order": "none"}, "notes_on_the_results": {"notes": ["The free electrons' plasma energy is 2.86 eV (2.9 across c and 2.8 along c). The mean ε₁ first rises through zero at 0.74 eV, but with an ε₂ of 52 that is too damped to count as a plasmon. The lowest zero that is sharp, or has little loss, is the plasmon at 20.60 eV.", "Up to 8 eV, the mean ε₂ of the transitions between bands has a local peak of 13 at 6.7 eV. It is already over 1 at 0.3 eV, the lowest energy that is looked at, so no onset is given. A clear window, in which it stays under 1 just above the plasmon, is looked for only where the plasmon lies under 5 eV.", "The absorption of a small sphere of it in water has no strong, clear peak between 0.5 and 5 eV, but rises to 44 μm² per μm³ by 5 eV. The sphere's plasmon needs ε₁ near −3.5 and a small ε₂.", "From 3.48 eV to 4.37 eV, ε₁ is negative for one polarisation and positive for another, and that is the widest of several such stretches. But to count as hyperbolic it has to be larger in size than ε₂ in both, and no such range is 0.05 eV wide. Within that stretch it comes nearest at 3.62 eV, where ε is 2.3 + 15i across c and −2.8 + 18i along c.", "The remaining notes are on the crystal's structure and ground state.", "The crystal lies 13 meV per atom above another structure of this formula, one from Alexandria in space group I4/mcm too but with its atoms arranged differently."]}, "run_times": {"this_property": ["r²SCAN single point with independent-particle optics (16 atoms, 320 k-points, 130 empty bands): 28 min on 16 vCPUs (AMD EPYC)."]}}